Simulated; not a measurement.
{"formula": "PrFe4P12", "space_group": "Im-3", "property": "optical response and colour of a metal", "method": {"name": "r²SCAN", "program": "our DFT code", "known_error": "In our tests on 21 metals, its reflectance near 633 nm missed the measured one by 4 percentage points in the median, but by 19 to 28 in copper, TiN and AuAl₂, and in an earlier test by 38 in VN."}, "notes": ["The spectrum is that of independent particles, without local fields or spin–orbit coupling. The free electrons' damping isn't calculated, but taken as 0.1 eV. The transitions between bands are smeared by 0.1 eV, and their lifetimes, which would smooth peaks and dips, are left out.", "A reflectance is a flat surface's at normal incidence, and the colour is that of its mirror reflection in daylight. They and ε are means over polarisations. The film is free-standing and has that mean ε, and the sunlight is AM1.5G. The sphere is far smaller than the wavelength, and a value for a range is a mean over photon energy.", "The 4f electrons of Pr are held in the core, so every transition from or to them is missing.", "The lowest plasmon is taken as the first energy at which ε₁ rises through zero with an ε₂ under 2, or under 5 if that zero is sharp. The strongest peak of energy loss can lie far higher. Over 8 eV ε₁ often grazes zero, so the plasmon can be many eV wide, and another zero could have counted. Its energy hasn't been tested against measurement.", "The remaining notes are on the crystal's structure and ground state.", "Pr is calculated as trivalent, with its 4f electrons held in the core, so their moment and levels are left out. Its PAW file is pslibrary's, regenerated with an added f projector that was set by agreement with VASP.", "r²SCAN puts the magnetic metals Cr, Fe and Co too low in energy beside many of their compounds, so one that has been made can seem unstable, most of all where that element is among its competing phases."], "structure": {"cell": {"a": 7.798}, "sites": [["Pr", "2a", 0, 0, 0], ["Fe", "8c", 0.25, 0.25, 0.25], ["P", "24g", 0, 0.1511, 0.3536]], "relaxed_in": "r²SCAN", "starting_structure": "a measured one from the Crystallography Open Database"}, "values": {"unscreened_plasma_energy_of_free_electrons_eV": 1.56, "lowest_plasmon_eV": 19.89, "interband_onset_eV": null, "reflectance_percent": {"450 nm": 46, "550 nm": 47, "633 nm": 48, "650 nm": 48}, "permittivity_at_633_nm": {"ε1": 24, "ε2": 14}, "interband_ε2": {"0.5 eV": 16, "0.75 eV": 4.9, "1 eV": 3.7, "1.25 eV": 1.7, "1.5 eV": 2.9, "2 eV": 14, "3 eV": 17, "5 eV": 19}, "colour_CIELAB": {"L*": 74, "a*": 2, "b*": 1, "C*": 2}, "sunlight_absorbed_by_an_opaque_piece_percent": 57, "daylight_through_a_10_nm_film_percent": 23, "absorption_of_a_small_sphere_in_water_um2_per_um3": {"400 to 700 nm": 5.0, "700 to 1350 nm": 0.85}, "mean_interband_ε2_from_800_to_2500_nm": 4.5}, "ground_state": {"method": "r²SCAN", "program": "our DFT code", "energy_above_hull_meV_per_atom": 16, "magnetic_order_without_4f_moments": "none"}, "notes_on_the_results": {"notes": ["The mean ε₁ first rises through zero at 0.22 eV, but with an ε₂ of 39 that is too damped to count as a plasmon. The lowest zero that is sharp, or has little loss, is the plasmon at 19.89 eV.", "Up to 8 eV, the mean ε₂ of the transitions between bands has a local peak of 27 at 4.2 eV. It is already over 1 at 0.3 eV, the lowest energy that is looked at, so no onset is given. A clear window, in which it stays under 1 just above the plasmon, is looked for only where the plasmon lies under 5 eV.", "Between 0.5 and 5 eV, a small sphere of it in water absorbs with its most prominent peak at 0.60 eV, where its cross-section for each volume is 3.5 μm² per μm³ and ε is 5.4 + 11i. By 5 eV that cross-section has risen further, to 28. The sphere's plasmon needs ε₁ near −3.5 and a small ε₂."]}, "run_times": {"this_property": ["Our DFT code, r²SCAN single point with independent-particle optics (17 atoms, 256 k-points, 99 empty bands): 11 min on 4 vCPUs (AMD EPYC)."]}}